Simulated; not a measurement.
{"formula": "Sr2CaTe3", "space_group": "Immm", "property": "infrared spectrum", "method": {"name": "r²SCAN+rVV10, from the harmonic vibrations at Γ and the Born charges, with the response to a field in r²SCAN", "program": "dft", "known_error": "In our tests of r²SCAN on 200 measured infrared and Raman lines of 41 crystals, half of the frequencies were within 1.6% and nine in ten within 7%, soft ones worst, but no intensity was compared with a measurement."}, "notes": ["By symmetry, the optical modes are 2Ag + 2B2g + 2B3g, seen in Raman spectra alone; and 3B1u + 3B2u + 3B3u, seen in infrared spectra alone.", "Only a few kinds of bond are examined in naming a mode's motion, so it may also stretch others.", "The lines are at their harmonic, transverse frequencies. Stability away from Γ wasn't calculated. Intensities are areas, averaged over directions and for a mole of the formula as it's written. A relative one has the largest as 100, and is null where symmetry forbids the line. Brackets give the direction of the field that is absorbed. Only the main shares of the kinetic energy are given.", "The values leave out spin–orbit coupling.", "The remaining notes are on the crystal's structure and ground state.", "The gap in r²SCAN+rVV10 is typically 20 to 30% too narrow, by our tests.", "With spin–orbit coupling a gap in r²SCAN+rVV10 is usually too narrow, so it needn't be nearer the real one than the gap without."], "caution": "Some of these results are doubtful; see the notes after them.", "structure": {"cell": {"a": 4.634, "b": 6.577, "c": 13.918}, "sites": [["Sr", "4i", 0, 0, 0.3321], ["Ca", "2a", 0, 0, 0], ["Te", "2d", 0.5, 0, 0.5], ["Te", "4j", 0.5, 0, 0.1596]], "relaxed_in": "r²SCAN+rVV10", "starting_structure": "a calculated one from the Alexandria database"}, "values": {"infrared_active_lines": 9, "strongest_line_cm-1": 128, "its_intensity_km_per_mol": 290, "total_intensity_km_per_mol": 1167, "highest_polar_longitudinal_frequency_cm-1": 198, "lines": [{"frequency_cm-1": 67, "symmetry": "B3g", "relative_intensity": null, "raman_active": true, "kinetic_energy": "Te 61%, Sr 39%"}, {"frequency_cm-1": 72, "symmetry": "B2u (∥ b)", "relative_intensity": 2, "raman_active": false, "kinetic_energy": "Te 77%"}, {"frequency_cm-1": 75, "symmetry": "B2g", "relative_intensity": null, "raman_active": true, "kinetic_energy": "Te 72%, Sr 28%"}, {"frequency_cm-1": 81, "symmetry": "B3u (∥ a)", "relative_intensity": 3, "raman_active": false, "kinetic_energy": "Te 78%, Sr 15%"}, {"frequency_cm-1": 97, "symmetry": "Ag", "relative_intensity": null, "raman_active": true, "kinetic_energy": "Te 84%, Sr 16%"}, {"frequency_cm-1": 99, "symmetry": "B1u (∥ c)", "relative_intensity": 8, "raman_active": false, "kinetic_energy": "Te 88%"}, {"frequency_cm-1": 110, "symmetry": "B2g", "relative_intensity": null, "raman_active": true, "kinetic_energy": "Sr 72%, Te 28%", "motion": "stretches Sr–Te"}, {"frequency_cm-1": 122, "symmetry": "B3u (∥ a)", "relative_intensity": 37, "raman_active": false, "kinetic_energy": "Sr 54%, Te 42%", "motion": "stretches Sr–Te"}, {"frequency_cm-1": 128, "symmetry": "B2u (∥ b)", "relative_intensity": 100, "raman_active": false, "kinetic_energy": "Ca 78%, Te 19%", "motion": "stretches Ca–Te"}, {"frequency_cm-1": 129, "symmetry": "B1u (∥ c)", "relative_intensity": 85, "raman_active": false, "kinetic_energy": "Sr 56%, Te 43%", "motion": "stretches Sr–Te"}, {"frequency_cm-1": 130, "symmetry": "Ag", "relative_intensity": null, "raman_active": true, "kinetic_energy": "Sr 84%, Te 16%", "motion": "stretches Sr–Te"}, {"frequency_cm-1": 137, "symmetry": "B2u (∥ b)", "relative_intensity": 32, "raman_active": false, "kinetic_energy": "Sr 53%, Te 40%", "motion": "stretches Sr–Te"}, {"frequency_cm-1": 141, "symmetry": "B3g", "relative_intensity": null, "raman_active": true, "kinetic_energy": "Sr 61%, Te 39%", "motion": "stretches Sr–Te"}, {"frequency_cm-1": 149, "symmetry": "B3u (∥ a)", "relative_intensity": 95, "raman_active": false, "kinetic_energy": "Ca 82%, Te 17%", "motion": "stretches Ca–Te"}, {"frequency_cm-1": 172, "symmetry": "B1u (∥ c)", "relative_intensity": 40, "raman_active": false, "kinetic_energy": "Ca 91%", "motion": "stretches Ca–Te"}]}, "ground_state": {"method": "r²SCAN+rVV10", "program": "dft", "energy_above_hull_meV_per_atom": 10, "magnetic_order": "none"}, "notes_on_the_results": {"notes": ["The second strongest line, at 149 cm⁻¹, is 95% as strong as the strongest, so a small error could make them change places.", "The Born charges, as means over directions and each element's atoms, are 2.35 for Sr, 2.38 for Ca and −2.36 for Te."]}, "run_times": {"this_property": ["r²SCAN+rVV10 finite-difference Γ-point phonons with their ground state (6 atoms, 64 k-points): 36 s on 16 vCPUs (Intel Xeon).", "r²SCAN DFPT permittivity and Born charges with their ground state (6 atoms, 64 k-points, further k-points of its own for the field's response): 49 s on 4 vCPUs (AMD EPYC).", "Together these used 13 vCPU-minutes."]}}